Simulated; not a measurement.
{"formula": "La6YMg", "space_group": "P4/mmm", "property": "magnetic moments under pressure", "method": {"name": "r²SCAN, from cells of slightly less and more volume with the shape and atoms relaxed, at 0 K", "program": "dft", "known_error": "In our tests of r²SCAN on three strongly magnetic metals, the net moment's fall with pressure was within 12% of the measured one in two of them, but three times too small in YFe₂, and in 29 crystals whose d ln m/d ln V was 1 or more, another meta-GGA found no magnetic order in half, and typically differed by a factor of two in the rest."}, "caution": "The crystal's structure or ground state is in some doubt; see the notes after the results.", "structure": {"cell": {"a": 5.229, "c": 10.527}, "sites": [["La", "1a", 0, 0, 0], ["La", "1b", 0, 0, 0.5], ["La", "4i", 0, 0.5, 0.2531], ["Y", "1c", 0.5, 0.5, 0], ["Mg", "1d", 0.5, 0.5, 0.5]], "relaxed_in": "r²SCAN", "starting_structure": "a calculated one from the Alexandria database"}, "values": {"log_moment_slope_with_log_volume": 2.64, "hydrostatic_bulk_modulus_GPa": 25.2}, "ground_state": {"method": "r²SCAN", "program": "dft", "energy_above_hull_meV_per_atom": 26, "magnetic_order": "antiferromagnetic"}, "notes_on_the_results": {"notes": ["With 2% less and more volume (steps of 0.02 in ln V), and the shape and atoms relaxed, in the same magnetic order, the pressure changes by +0.51 and −0.49 GPa, which is a bulk modulus of 25.2 GPa. Each 1% of volume changes a by 0.31% and c by 0.38%.", "The integral of the spin density's size, which is 0.55 μB per atom, changes by −5.57% when squeezed and by +5.00% when stretched, so d ln m/d ln V is 2.64.", "The remaining notes are on the crystal's structure and ground state.", "Only some starts reach its moments, and DFT often gives such a metal moments that the real one lacks, so this one's may not be real."]}, "run_times": {"this_property": ["r²SCAN relaxation in a fixed cell, 7 runs (16 atoms, 147 k-points, spin-polarised): from 45 s (1 step) to 97 s (3 steps) on 16 vCPUs (AMD EPYC), summing to 8.0 min."]}}